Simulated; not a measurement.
{"material": "amorphous Al₀.₅Ga₀.₅O₁.₀₉N₀.₂₇ on 4H-SiC", "family": "amorphous insulators on GaN and silicon carbide", "design": {"channel": "4H-SiC", "host": "Al", "guest": "Ga", "share": 0.5, "nitrogen": 0.2}, "what": "one cell of amorphous Al₀.₅Ga₀.₅O₁.₀₉N₀.₂₇", "formula": "Al27Ga27N14O60", "method": "Quenched from the melt with the learned potential PET-MAD, which also gave the vibrations, and relaxed with its cell in r²SCAN (our DFT code). The gap with vibrations is from one snapshot, so its difference from the gap at rest is noisy. A gap is at Γ. It passes over one filled level for every 20 anions, and up to as many empty ones that are spread over fewer than ten atoms. The optical permittivity is from r²SCAN in VASP.", "check_against_measurements": {"summary": "Barriers for holes were compared with 18 photoemission values from three groups, mostly of simple oxides on GaN. A change of insulator within one group's values was 0.63 eV off, against 1.03 eV for predicting no change, but among the metal oxides alone it was hardly better than predicting no change. Barriers for electrons failed the same check (1.6 eV off, no better than no change), and oxynitrides, the interface's own dipole and the other properties are unchecked.", "properties": {"barrier for holes": {"bar": "missed, with an error in a change of 0.63 eV, where 0.5 was allowed and predicting no change gives 1.03", "least_change_taken_as_resolved": "0.65 eV"}}, "failed": {"barrier for electrons": "an error in a change of 1.63 eV, against a bar of 0.50 and 1.60 for predicting no change"}}, "known_limit": "Against 12 measured cases on GaN and SiC, ten of this method's conduction edges were within about 0.8 eV, as often high as low. MgO's was about 3 eV too low, and that of an oxide of Al and Ti 1.5 eV too high. So a change in the barrier for electrons between insulators was no better than predicting none.", "caveats": ["By our own rule, a cell is partly crystallised if its cations' strongest Bragg peak is over half a perfect crystal's. Glassy ones have 0.15 to 0.4 of it, and some lie between.", "The hybrid's gaps of these glasses can miss those of real films by about 2 eV either way. Silica's is 9.9 eV against a measured 8.9 (Afanas'ev and Stesmans, 2000), and MgO's barriers on GaN are 2.3 eV for holes and 0.1 for electrons, against a measured 1.2 and 2.8 (Supardan and colleagues, 2019)."], "quench_ps": 14.7, "partly_crystallised": false, "density_g_cm3": 4.03, "optical_permittivity_zz": 3.333, "gap_ev": {"r2scan": 3.008, "hse06": 4.066, "dielectric_dependent_pbe0": 5.263, "dielectric_dependent_pbe0_with_vibrations": 4.975}, "cations": {"Al": {"anions_around": 4.259, "median_bond_angstrom": 1.792}, "Ga": {"anions_around": 4.222, "median_bond_angstrom": 1.909}}, "largest_force_left_ev_angstrom": 0.037, "structure_from_learned_potential": {"lattice_angstrom": [[11.561, 0.0, 0.0], [0.0, 11.561, 0.0], [0.0, 0.0, 11.561]], "sites_fractional": [["O", 0.0525, 0.8234, 0.9908], ["Ga", 0.2813, 0.556, 0.1949], ["O", 0.0164, 0.136, 0.951], ["Al", 0.9029, 0.8974, 0.0172], ["O", 0.9564, 0.6546, 0.5664], ["O", 0.7249, 0.6574, 0.8271], ["O", 0.3758, 0.5548, 0.8289], ["O", 0.3946, 0.7555, 0.28], ["Al", 0.6991, 0.8801, 0.3777], ["Al", 0.8172, 0.1749, 0.7076], ["O", 0.9738, 0.5776, 0.1074], ["O", 0.302, 0.7576, 0.8854], ["O", 0.933, 0.3512, 0.5794], ["O", 0.769, 0.5847, 0.1806], ["Ga", 0.5675, 0.324, 0.6083], ["O", 0.5737, 0.9094, 0.3031], ["Ga", 0.7913, 0.3605, 0.5047], ["N", 0.1636, 0.5656, 0.9676], ["Al", 0.8843, 0.7367, 0.459], ["Al", 0.3754, 0.6826, 0.4245], ["Al", 0.4308, 0.8932, 0.3352], ["Ga", 0.1077, 0.5719, 0.8134], ["Ga", 0.4438, 0.7483, 0.1315], ["Ga", 0.0805, 0.4521, 0.061], ["Al", 0.4517, 0.4451, 0.3365], ["Al", 0.3149, 0.0117, 0.1276], ["O", 0.5215, 0.1757, 0.5508], ["Al", 0.715, 0.8436, 0.1299], ["Ga", 0.1201, 0.6114, 0.5472], ["Al", 0.4606, 0.2227, 0.1986], ["O", 0.3128, 0.8304, 0.6715], ["O", 0.3721, 0.3342, 0.2566], ["O", 0.5932, 0.2766, 0.1501], ["N", 0.2036, 0.7242, 0.4585], ["Al", 0.9095, 0.2428, 0.9754], ["O", 0.2611, 0.2224, 0.4196], ["O", 0.9465, 0.395, 0.9941], ["O", 0.9237, 0.0877, 0.3533], ["O", 0.3982, 0.8424, 0.472], ["Al", 0.3194, 0.6185, 0.9514], ["Ga", 0.0616, 0.098, 0.1141], ["O", 0.1867, 0.636, 0.6967], ["N", 0.1619, 0.4572, 0.5167], ["O", 0.7496, 0.951, 0.0269], ["Al", 0.6239, 0.5725, 0.1214], ["Al", 0.8697, 0.0265, 0.4839], ["Ga", 0.0796, 0.3222, 0.5121], ["Ga", 0.8291, 0.9429, 0.7209], ["O", 0.7291, 0.5023, 0.4865], ["Ga", 0.1869, 0.0419, 0.3618], ["O", 0.5479, 0.0783, 0.9682], ["O", 0.366, 0.0128, 0.8703], ["O", 0.4132, 0.8978, 0.0747], ["O", 0.9063, 0.8862, 0.4402], ["O", 0.9946, 0.6933, 0.8049], ["O", 0.518, 0.6999, 0.693], ["O", 0.8907, 0.264, 0.8064], ["O", 0.1787, 0.4182, 0.1813], ["Ga", 0.6252, 0.319, 0.9958], ["Ga", 0.6998, 0.0704, 0.9371], ["O", 0.5325, 0.6329, 0.4548], ["Ga", 0.4047, 0.1719, 0.9293], ["Al", 0.5299, 0.5807, 0.6006], ["Ga", 0.087, 0.0531, 0.6333], ["O", 0.1902, 0.0206, 0.0412], ["O", 0.7151, 0.0103, 0.4663], ["O", 0.0849, 0.4135, 0.7758], ["O", 0.7383, 0.7267, 0.4024], ["Al", 0.4112, 0.227, 0.4469], ["O", 0.5755, 0.8592, 0.8708], ["O", 0.1209, 0.2184, 0.6424], ["N", 0.1779, 0.9938, 0.5153], ["N", 0.4894, 0.3053, 0.9075], ["O", 0.8438, 0.499, 0.7519], ["O", 0.327, 0.3609, 0.7003], ["Ga", 0.3496, 0.6798, 0.7198], ["O", 0.3241, 0.9882, 0.2795], ["N", 0.5799, 0.4597, 0.7075], ["O", 0.4998, 0.1597, 0.3351], ["Al", 0.1976, 0.2909, 0.2888], ["Al", 0.1958, 0.3008, 0.7486], ["O", 0.9627, 0.7019, 0.3234], ["O", 0.83, 0.3766, 0.2031], ["Al", 0.6602, 0.591, 0.385], ["O", 0.8498, 0.7719, 0.0896], ["O", 0.6064, 0.7317, 0.1198], ["N", 0.7745, 0.8053, 0.6589], ["O", 0.7881, 0.8963, 0.2555], ["Ga", 0.8588, 0.669, 0.7156], ["Al", 0.4832, 0.9437, 0.9429], ["Al", 0.7032, 0.5097, 0.8257], ["O", 0.7236, 0.2657, 0.6226], ["Ga", 0.1223, 0.7611, 0.325], ["O", 0.1726, 0.6829, 0.1907], ["Al", 0.9361, 0.947, 0.2824], ["Al", 0.259, 0.8605, 0.5334], ["Al", 0.837, 0.4727, 0.0832], ["O", 0.2419, 0.21, 0.8647], ["O", 0.3402, 0.5481, 0.3424], ["N", 0.4552, 0.3798, 0.4846], ["Ga", 0.3147, 0.4405, 0.5541], ["Al", 0.0348, 0.8391, 0.8398], ["O", 0.9564, 0.9809, 0.1326], ["N", 0.6922, 0.4728, 0.9925], ["Al", 0.8882, 0.6713, 0.1951], ["N", 0.589, 0.4952, 0.2678], ["N", 0.3992, 0.5984, 0.085], ["Ga", 0.1515, 0.0796, 0.8948], ["Ga", 0.6401, 0.7756, 0.7585], ["O", 0.0908, 0.9137, 0.2934], ["Al", 0.9399, 0.3849, 0.7311], ["Ga", 0.4466, 0.4158, 0.8022], ["O", 0.373, 0.5905, 0.5792], ["O", 0.7374, 0.0662, 0.7814], ["Ga", 0.0927, 0.6881, 0.0521], ["Ga", 0.6351, 0.1451, 0.4309], ["O", 0.3798, 0.1469, 0.0951], ["O", 0.0461, 0.2994, 0.3562], ["Ga", 0.9062, 0.2427, 0.2842], ["Ga", 0.6831, 0.3587, 0.261], ["Ga", 0.2775, 0.8969, 0.8065], ["O", 0.9556, 0.2163, 0.1343], ["N", 0.9138, 0.0635, 0.6308], ["O", 0.9036, 0.9104, 0.8616], ["O", 0.7554, 0.215, 0.9816], ["O", 0.1657, 0.1456, 0.2337], ["N", 0.1274, 0.9611, 0.7816], ["N", 0.7472, 0.26, 0.3785]]}, "structure_after_r2scan": {"lattice_angstrom": [[11.572, 0.114, -0.334], [0.114, 11.578, 0.232], [-0.334, 0.232, 11.599]], "sites_fractional": [["O", 0.0506, 0.8199, 0.9965], ["Ga", 0.2985, 0.5228, 0.1943], ["O", 0.0217, 0.1407, 0.9513], ["Al", 0.9034, 0.8939, 0.012], ["O", 0.9579, 0.6558, 0.5677], ["O", 0.7268, 0.6597, 0.8332], ["O", 0.3848, 0.5636, 0.8365], ["O", 0.3943, 0.7588, 0.2867], ["Al", 0.7037, 0.885, 0.377], ["Al", 0.8239, 0.1749, 0.7038], ["O", 0.979, 0.5726, 0.1018], ["O", 0.2747, 0.7592, 0.91], ["O", 0.9322, 0.3572, 0.5837], ["O", 0.7724, 0.5826, 0.1629], ["Ga", 0.5717, 0.3222, 0.6122], ["O", 0.5661, 0.9182, 0.3265], ["Ga", 0.791, 0.36, 0.5011], ["N", 0.1687, 0.5558, 0.9706], ["Al", 0.8914, 0.7308, 0.4481], ["Al", 0.3691, 0.6801, 0.427], ["Al", 0.4277, 0.8912, 0.349], ["Ga", 0.111, 0.5717, 0.8138], ["Ga", 0.4413, 0.7493, 0.1416], ["Ga", 0.0785, 0.4475, 0.0587], ["Al", 0.4688, 0.4613, 0.345], ["Al", 0.3249, 0.0158, 0.1337], ["O", 0.5273, 0.173, 0.5492], ["Al", 0.7176, 0.8414, 0.1202], ["Ga", 0.1184, 0.6099, 0.5491], ["Al", 0.4634, 0.2446, 0.1916], ["O", 0.3086, 0.8239, 0.682], ["O", 0.4006, 0.3746, 0.2339], ["O", 0.6021, 0.2785, 0.149], ["N", 0.2017, 0.7216, 0.4608], ["Al", 0.9091, 0.2434, 0.9711], ["O", 0.2696, 0.2496, 0.4106], ["O", 0.9414, 0.3953, 0.9894], ["O", 0.9233, 0.0819, 0.3456], ["O", 0.3912, 0.8343, 0.4814], ["Al", 0.3222, 0.6185, 0.9564], ["Ga", 0.0586, 0.0946, 0.1127], ["O", 0.1918, 0.6275, 0.6976], ["N", 0.158, 0.4591, 0.5118], ["O", 0.7462, 0.9427, 0.008], ["Al", 0.6194, 0.5769, 0.119], ["Al", 0.8751, 0.025, 0.479], ["Ga", 0.0728, 0.3288, 0.5174], ["Ga", 0.825, 0.945, 0.7164], ["O", 0.7311, 0.504, 0.4963], ["Ga", 0.1751, 0.0211, 0.3574], ["O", 0.5481, 0.0768, 0.9597], ["O", 0.3571, 0.0116, 0.877], ["O", 0.4209, 0.9037, 0.0829], ["O", 0.8998, 0.8824, 0.4338], ["O", 0.0006, 0.6978, 0.8028], ["O", 0.5203, 0.6952, 0.6881], ["O", 0.8921, 0.265, 0.8037], ["O", 0.1742, 0.4012, 0.1856], ["Ga", 0.6266, 0.3196, 0.9946], ["Ga", 0.6985, 0.0747, 0.9266], ["O", 0.5321, 0.6266, 0.4538], ["Ga", 0.4033, 0.1745, 0.9317], ["Al", 0.533, 0.5767, 0.6009], ["Ga", 0.0905, 0.053, 0.6353], ["O", 0.1931, 0.0231, 0.0517], ["O", 0.722, 0.0148, 0.4618], ["O", 0.0851, 0.4145, 0.7747], ["O", 0.7413, 0.7278, 0.3987], ["Al", 0.4168, 0.2338, 0.4437], ["O", 0.5497, 0.8469, 0.8676], ["O", 0.1258, 0.2182, 0.6414], ["N", 0.1736, 0.9915, 0.5161], ["N", 0.4841, 0.3083, 0.9132], ["O", 0.8423, 0.5055, 0.7542], ["O", 0.3255, 0.3665, 0.6993], ["Ga", 0.3544, 0.6709, 0.7113], ["O", 0.3191, 0.9868, 0.2848], ["N", 0.5807, 0.4554, 0.7124], ["O", 0.4979, 0.1768, 0.3308], ["Al", 0.1661, 0.2829, 0.2966], ["Al", 0.1973, 0.3044, 0.7468], ["O", 0.9642, 0.6918, 0.3198], ["O", 0.8305, 0.3753, 0.1999], ["Al", 0.6632, 0.597, 0.3917], ["O", 0.8538, 0.7741, 0.0941], ["O", 0.6052, 0.7372, 0.123], ["N", 0.7625, 0.8103, 0.6637], ["O", 0.7755, 0.9051, 0.2467], ["Ga", 0.8545, 0.6753, 0.7211], ["Al", 0.4823, 0.9431, 0.9467], ["Al", 0.7026, 0.5123, 0.8265], ["O", 0.7262, 0.2689, 0.6196], ["Ga", 0.1252, 0.746, 0.3172], ["O", 0.1803, 0.6674, 0.1932], ["Al", 0.9275, 0.945, 0.2737], ["Al", 0.2545, 0.8546, 0.5385], ["Al", 0.8342, 0.4706, 0.0759], ["O", 0.2426, 0.2117, 0.8671], ["O", 0.3418, 0.5483, 0.3477], ["N", 0.4619, 0.3822, 0.4877], ["Ga", 0.3143, 0.4376, 0.5423], ["Al", 0.0395, 0.841, 0.8445], ["O", 0.9493, 0.9822, 0.1252], ["N", 0.6875, 0.4722, 0.9879], ["Al", 0.895, 0.6593, 0.1874], ["N", 0.6017, 0.5061, 0.2719], ["N", 0.4091, 0.5986, 0.0922], ["Ga", 0.1559, 0.0796, 0.8991], ["Ga", 0.6337, 0.7782, 0.7625], ["O", 0.0822, 0.901, 0.2911], ["Al", 0.9369, 0.3905, 0.7329], ["Ga", 0.4466, 0.4198, 0.8015], ["O", 0.3747, 0.5856, 0.5765], ["O", 0.7383, 0.0705, 0.774], ["Ga", 0.1045, 0.682, 0.0511], ["Ga", 0.6353, 0.1482, 0.4293], ["O", 0.3845, 0.153, 0.0991], ["O", 0.0308, 0.2955, 0.365], ["Ga", 0.8993, 0.2373, 0.2786], ["Ga", 0.6863, 0.3649, 0.2584], ["Ga", 0.2765, 0.8904, 0.8147], ["O", 0.952, 0.2145, 0.1315], ["N", 0.9157, 0.0636, 0.6275], ["O", 0.9069, 0.9124, 0.858], ["O", 0.7551, 0.215, 0.9731], ["O", 0.1498, 0.1406, 0.2447], ["N", 0.1281, 0.9638, 0.7858], ["N", 0.7491, 0.2605, 0.3789]]}, "run_times": ["r²SCAN and HSE06 on the channel's crystal in our DFT code (8 atoms): 8 s on 16 vCPUs (Intel Xeon).", "melt, quench and vibrations of the glass with PET-MAD, 6 runs (128 atoms): 2,276 to 3,330 s each on 4 vCPUs (AMD EPYC).", "r²SCAN relaxation of the glass in our DFT code, 6 runs (128 atoms): 139 to 602 s each on 16 vCPUs (AMD EPYC, Intel Xeon).", "levels of the glass in our DFT code, once with HSE06 and twice with dielectric-dependent PBE0, 6 runs (128 atoms): 248 to 465 s each on 16 vCPUs (AMD EPYC, Intel Xeon).", "melt and quench of the insulator on the channel with PET-MAD, 10 runs (297 atoms): 1,464 to 3,398 s each on 16 vCPUs (AMD EPYC).", "r²SCAN relaxation of the stack in our DFT code, 10 runs (393 atoms): 139 to 322 s each on 16 vCPUs (AMD EPYC, Intel Xeon)."]}